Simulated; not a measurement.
{"formula": "GaMo4Te4Se4", "space_group": "F-43m", "property": "piezoelectric response", "method": {"name": "r²SCAN, from the Berry phases and stresses of strained cells, the Born charges and the vibrations at Γ, at 0 K", "program": "dft", "known_error": "In our tests of r²SCAN on three crystals like wurtzite, d₃₃ was 2 to 20% from the measured one, and a soft crystal's coefficients, or those whose electrons' and atoms' parts largely cancel, can be much further off; none of those tests was on a magnet."}, "notes": ["Those differ slightly, which adds to the error of any difference between the runs, and can by itself fail a check.", "The coefficients are the independent ones of one domain, in Voigt's notation, with x along a and y in the plane of a and b. e is for a held strain, and d for a free crystal.", "The values leave out spin–orbit coupling.", "The remaining notes are on the crystal's structure and ground state.", "r²SCAN can choose the wrong magnetic order, or give one to a crystal that really has none."], "caution": "The crystal's structure or ground state is in some doubt; see the notes after the results.", "structure": {"cell": {"a": 10.74}, "sites": [["Ga", "4a", 0, 0, 0], ["Mo", "16e", 0.405, 0.405, 0.405], ["Te", "16e", 0.1372, 0.1372, 0.1372], ["Se", "16e", 0.6304, 0.6304, 0.6304]], "relaxed_in": "r²SCAN", "starting_structure": "a calculated one from the Materials Project"}, "values": {"largest_longitudinal_e_C_per_m2": null, "largest_longitudinal_d_pC_per_N": null, "largest_shear_d_pC_per_N": null, "size_of_hydrostatic_d_pC_per_N": null, "largest_longitudinal_g_mV_m_per_N": null, "largest_thickness_coupling_k2_percent": null, "largest_shear_thickness_coupling_k2_percent": null, "largest_clamped_film_e31f_C_per_m2": null, "largest_harvesting_figure_GPa": null, "e_C_per_m2": null, "d_pC_per_N": null}, "ground_state": {"method": "r²SCAN", "program": "dft", "energy_above_hull_meV_per_atom": 0, "magnetic_order": "ferromagnetic", "kind_of_order_is_decided_in_this_method": false}, "notes_on_the_results": {"notes": ["No reliable coefficients were found. With the atoms free, the lowest eigenvalue of the elastic constants, which counts a shear's constant twice, is −10.1 GPa, so in this method the structure is mechanically unstable. The lowest eigenvalue belongs to a strain in the proportions ε₅ = ε₆ = 1, with x along a and y in the plane of a and b. What the strained cells gave in r²SCAN follows. Those numbers are for a cell that is held in this shape, and don't count as results. Elastic constants, with the atoms free and no field: C₁₁ = 104, C₁₂ = 45.6 and C₄₄ = 28.0 GPa. Piezoelectric stress coefficient: e₁₄ = 0.00 C/m².", "The remaining notes are on the crystal's structure and ground state.", "The magnetic order is undecided, since the lowest states are too close to rank with confidence.", "A distortion to a lower symmetry strains the crystal by up to 0.9% and shifts atoms by up to 0.05 Å, which is averaged out in the structure that is given.", "In r²SCAN, a gap as narrow as this crystal's is often half the real one, or less."]}, "run_times": {"this_property": ["r²SCAN finite-difference Γ-point phonons with their ground state (13 atoms, 5×5×5 k-mesh, spin-polarised): 11 min on 16 vCPUs (AMD EPYC).", "r²SCAN single point with Berry-phase polarisation, 35 runs (13 atoms, spin-polarised): from 68 s (5×5×5 k-mesh) to 4.6 min (6×6×6 k-mesh) on 16 vCPUs, summing to 80 min.", "HSE06 single point (13 atoms, 3×3×3 k-mesh, spin-polarised): 73 s on 16 vCPUs (AMD EPYC).", "HSE06 DFPT permittivity and Born charges with their ground state (13 atoms, 3×3×3 k-mesh, spin-polarised): 36 min on 32 vCPUs (AMD EPYC).", "PBEsol+U single point (13 atoms, 3×3×3 k-mesh, spin-polarised): 35 s on 4 vCPUs (AMD EPYC).", "PBEsol+U search for the lowest filling of the orbitals, 2 runs (13 atoms, 2×2×2 k-mesh, spin-polarised, light settings): 10 s to 6.4 min each on 4 vCPUs (AMD EPYC).", "PBEsol+U single point, 10 runs (13 atoms, spin-polarised): from 10 s (16 k-points, light settings) to 46 s (5×5×5 k-mesh) on 4 vCPUs (AMD EPYC), summing to 2.7 min.", "PBEsol+U single point with band energies, 2 runs (13 atoms, 5×5×5 k-mesh, spin-polarised): 20 s (bands at 24 k-points) and 41 s (bands at 93 k-points) on 16 vCPUs (AMD EPYC).", "PBEsol+U DFPT permittivity and Born charges with their ground state (13 atoms, 5×5×5 k-mesh, 10×10×10 k-mesh for the field's response in a reduced basis, spin-polarised): 11 min on 32 vCPUs (Intel Xeon).", "Together these used 51 vCPU-hours."]}}